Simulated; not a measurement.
{"property": "adsorption energy beyond DFT", "adsorbate": "SiCl4", "adsorbate_name": "silicon tetrachloride", "adsorbate_formula": "Cl4Si", "surface": "bare MgO(100)", "series": ["Adsorption of the chlorosilanes on bare MgO(100), changing the number of Cl", "Adsorption of the methylchlorosilanes on bare MgO(100), changing the number of Cl", "Adsorption of the compounds SiX4 on bare MgO(100), changing the ligands", "Adsorption of the compounds MCl4 on bare MgO(100), changing the central atom M", "Adsorption of SiCl4 on bare oxides, changing the oxide"], "definition": "The energy of the slab with one adsorbate, less those of the relaxed clean slab and the free adsorbate, so that a negative one means binding. It has no zero-point, thermal or spin–orbit term.", "slab": "The slab was cut from the bulk crystal, with 3 planes, of which the lowest is held. Its back is bare and relaxed. Its cell has 48 Mg and 48 O, and one adsorbate on one side, which is 0.71 per nm².", "structures": "A value beyond DFT is from single points on r²SCAN+rVV10's lattice and structures, and not at its own minimum. The structure with the adsorbate is the lowest found in which it stays whole, from poses that learned potentials proposed. Its Si is bonded to 1 O of the surface; 4 of its Cl are each bonded to 1 Mg of the surface. Within the slab 1 Mg–O bond opened.", "methods": {"RPA": "Exact exchange and the RPA's correlation on PBEsol's orbitals, with PAW, cutoffs of 570 eV for the orbitals and 200 eV for the response, and the DFT code's own corrections for that cutoff and for the mesh. It takes the whole slab, without spin, in a cell 18 Å high, with the Γ point, and the free adsorbate in a box. rSE adds renormalised single excitations.", "the functionals": "Plane-wave PAW DFT, with a dipole correction and Gaussian smearing of 0.01 eV, extrapolated to none. r²SCAN+rVV10 relaxed the slabs at a cutoff of 570 eV with the Γ point. rev-vdW-DF2, RPBE-D3, HSE06-D3 and ωB97M-V are self-consistent single points on those structures, at 510 eV (570 for ωB97M-V). D3 is the dftd3 library's, with zero damping for RPBE and Becke–Johnson damping for HSE06. The free adsorbate is in a box, at Γ. The DFT code's cutoffs are the middle of a smooth edge, and its single points have its search for lower electronic states. The slab's runs have no spin, and that with the adsorbate was tested for a magnetic state."}, "known_errors": {"beyond DFT": "This sort of face and adsorbate is unchecked against measurements. Against 25 measured energies of small molecules on bare MgO, TiO₂ and ZnO, RPA+rSE erred by 0.15 eV (24%) on average, nearly all by binding too strongly, which met our marks; RPA erred by 0.09 eV (15%) on average, which met our marks; r²SCAN+rVV10 erred by 0.12 eV (20%) in the same cases. In 76 adsorptions on covalent faces, mostly weak ones (with a median of 0.4 eV), correcting a cluster to CCSD(T) moved RPA+rSE by 0.03 eV (6%) on average, and the RPA alone lay 0.09 eV (17%) from the result. In tests of convergence alone, a finer mesh or a higher response cutoff moved the RPA by 0.01 eV (1%) on average.", "the functionals": "Against 25 measured energies of small molecules on bare MgO, TiO₂ and ZnO, r²SCAN+rVV10 passed our check. It missed them by 0.12 eV on average (20% of their mean), always binding too strongly, and changes between like cases by 0.08 eV (23%). The other methods' errors in the energies were 9% in rev-vdW-DF2, 17% in RPBE-D3, 24% in HSE06-D3 and 19% in ωB97M-V. None of those adsorbates had Cl or Si, so this case counts as unchecked. In 76 adsorptions of molecules on silicon and, less often, its oxide and nitride, mostly weak ones, the mean differences from our values corrected to CCSD(T) were 8% (0.05 eV) for r²SCAN+rVV10, 10% for rev-vdW-DF2, 12% for ωB97M-V, 15% for RPBE-D3 and 17% for HSE06-D3. In 70 random cases, two searches that were at least as thorough as this one differed by over 0.05 eV in five (by up to 1.2 eV, or about 50%), and in a sixth only one of them found a minimum with the molecule whole. So a lower structure is missed in a few per cent or more. In 25 cases, 1.3 to 2 times the area moved the energy by 0.02 eV on average (1%), and 0.19 at most. In 27 cases on nine crystalline faces, a slab half as thick again moved it by 0.01 eV on average (1%) and 0.08 at most, but on rutile TiO₂(110) the thickness moved it by up to 0.3 eV (12%)."}, "adsorption_energy_eV": {"RPA+rSE": -1.4, "RPA": -1.16, "r²SCAN+rVV10": -1.56, "rev-vdW-DF2": -1.27, "RPBE-D3": -1.39, "HSE06-D3": -2.01, "ωB97M-V": -1.61}, "agreement": "All the methods agree on the sign.", "parts_of_RPA+rSE_eV": {"without_correlation": 0.08, "RPA_correlation": -1.24, "single_excitations": -0.24}, "structure": {"about": "In Å, from the slab's nearest atom, with z along the outward normal.", "cell_ang": [[11.866, 0.0, 0.0], [0.0, 11.866, 0.0], [0.0, 0.0, 25.0]], "adsorbate": ["Si 0.00 0.00 1.65", "Cl -1.50 1.50 2.14", "Cl -1.51 -1.50 2.13", "Cl 1.50 -1.50 2.14", "Cl 1.51 1.50 2.13"], "nearest_atoms_of_the_slab": ["O 0.00 0.00 0.00", "Mg 1.58 1.58 -0.50", "Mg -1.58 -1.58 -0.50", "Mg -1.58 1.58 -0.50", "Mg 1.58 -1.58 -0.49", "O 2.96 0.00 -0.58", "O 0.00 -2.96 -0.58", "O 0.00 2.96 -0.58", "O -2.96 0.00 -0.58", "O 3.00 3.00 -0.58", "O -3.00 -3.00 -0.58", "O -3.00 3.00 -0.58", "O 3.00 -3.00 -0.58", "Mg 0.00 0.00 -2.76"]}, "run_times": ["the RPA on PBEsol's orbitals, in the DFT code, 2 runs (96 to 101 atoms): 43 to 47 s each on one H200.", "the RPA on PBEsol's orbitals, for the free adsorbate, in the DFT code (5 atoms): 21 s on one H100."]}